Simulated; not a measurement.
{"material": "amorphous SiO₂/largely crystalline HfO₂ with an oxide layer of Lu, at 3.6×10¹⁴ cations/cm²", "family": "thinner and thicker dipole layers between amorphous silica and largely crystalline hafnia", "design": {"dopant": "Lu", "codopant": null, "share": 50, "cations": 4}, "added_cations_1e14_per_cm2": {"Lu": 3.63}, "method": "Learned potentials made this structure. NEP89 quenched the two films, and PET-MAD relaxed them, and then, with every mass set to 25 u, melted the middle of the stack at 5000 K, held it at 3200 K for 4.5 ps, cooled it to 1400 K in 9 ps and then to 100 K, and relaxed it. r²SCAN at 500 eV (PAW, Γ point, dipole correction) then relaxed it for up to 12 steps, towards 0.12 eV/Å. Atoms tagged 0 stayed where the potentials put them, and those tagged 2 moved as one body. The undoped stacks' and crystalline oxides' values were calculated beforehand in the DFT code, with the same PAW files. A threshold shift is the vacuum step of a blank, which is the same stack with a layer of HfO₂, less this stack's. The blank's layer has as many cations as this one. What HSE06 adds to the blank is taken from a blank with eight. No cell was tested for whether bonds still join the silica to the hafnia.", "check_against_measurements": "At this dose the method failed its check. With La, Al and Y, mean shifts from the blank were 0.165 V off, where predicting no shift gives 0.166, though the three came out in the measured order. From the stack with no layer, which wasn't the check's zero, they were 0.05 V off. The measured values were interpolated or scaled from other doses, and the other elements and quantities are unchecked at this one. No measured shift was compared for Lu.", "limits": "There is no silicon channel, gate metal or fixed charge, and the layer was put at the interface by hand. The potentials have no explicit long-range electrostatics. PET-MAD's energies favour large dipoles more than r²SCAN's do, so it probably exaggerates differences between layers. The slab's free faces can set its gap. The melt's height is fixed by an assumed volume for each oxide, which the added thickness mostly repeats.", "note": "This is one small glass. Its step scatters from glass to glass by 0.6 to 1.2 V, depending on the layer, so only the mean of many is a prediction. A state's shares are as the DFT code divides it among the atoms, and another division would give other shares.", "zero_of_the_shifts": "The blank only adds HfO₂ to HfO₂, which should shift nothing, yet its vacuum step lies 0.21 ± 0.05 V from that of the stack with no layer, for an unknown cause. So the zero of these shifts is unsure by about that much, and those from the blank were mostly more negative than the measured ones. This layer's mean shift is negative from the blank and positive from the stack with no layer, so the calculation doesn't show which way it moves a threshold.", "threshold_shift_of_all_cells_V": {"mean": -0.047, "standard_error": 0.087, "cells": 128, "mean_from_the_stack_with_no_layer": 0.166}, "r2SCAN": {"vacuum_step_hafnia_less_silica_eV": -2.409, "slab_gap_eV": 3.268, "highest_filled_state_shares": {"O": 0.94, "Si": 0.04, "Hf": 0.0, "Lu": 0.02}, "lowest_empty_state_shares": {"O": 0.42, "Si": 0.0, "Hf": 0.58, "Lu": 0.01}, "threshold_shift_V": 0.794, "largest_force_left_eV_per_angstrom": 0.109, "dopants": {"Lu": {"effective_coordination_number": 4.68, "oxygen_bond_angstrom": 2.166, "share_of_its_oxygens_on_Si": 0.5, "share_of_its_oxygens_on_Hf": 0.61}}, "Si_O_Si_bridges": 40, "oxygens_on_one_Si": 16, "O_O_bonds": 0}, "structure_from_the_learned_potentials": {"cell_angstrom": [10.5, 10.5, 28.0], "elements": "O O Si O O O O Si O O O Si O O O Si O Si Si O O O O O O O Si O Si Si O O O Si O O Si O Si O Si O O O O Si O O Si O Si O O O O Si O O Si O O Si Si O O Si Si O Si Si O O O O Hf O O O O O O O O O Hf Hf O Hf Hf O O Hf O Hf O O O Hf O Hf Hf O O O O O O Hf Hf O O O Hf Hf O O Hf O Hf O O Hf O O O Hf O O O O Hf Hf O Hf O O O Hf O O O O Hf Hf O O Lu O Lu Lu O Lu O O", "tags": "1000100110000110010010110010011010101111100110011111001110000100111100112212111222122212111221121121212122212211121212112222122111122211211121211111111111", "positions_angstrom": [[6.284, 8.33, 10.132], [10.329, 9.98, 5.585], [3.38, 1.358, 6.288], [6.757, 5.049, 8.482], [0.872, 9.368, 10.014], [6.169, 8.656, 5.785], [4.841, 9.188, 7.967], [5.648, 0.593, 13.601], [7.032, 7.198, 14.682], [3.032, 5.545, 5.36], [8.821, 7.913, 5.661], [7.364, 7.682, 6.328], [7.902, 3.769, 6.513], [0.384, 5.752, 12.1], [1.73, 2.599, 9.313], [0.332, 0.782, 6.403], [10.494, 8.426, 7.693], [3.423, 2.559, 9.19], [10.331, 9.633, 8.782], [9.469, 2.91, 8.509], [10.461, 3.52, 10.97], [4.723, 3.605, 9.109], [5.099, 5.8, 10.605], [6.602, 10.396, 9.063], [10.488, 4.592, 6.805], [1.016, 7.548, 5.394], [0.108, 2.502, 9.718], [3.54, 8.05, 6.022], [9.413, 3.357, 6.948], [5.538, 7.117, 15.372], [2.534, 4.628, 11.286], [0.295, 0.471, 8.007], [10.342, 1.094, 10.506], [10.304, 8.426, 6.063], [6.338, 2.033, 13.208], [1.853, 0.997, 5.968], [0.069, 10.085, 14.14], [2.968, 5.964, 16.77], [3.642, 0.398, 11.279], [7.768, 3.948, 13.609], [0.691, 10.407, 11.251], [9.912, 2.078, 6.081], [6.963, 6.157, 6.025], [6.622, 3.768, 11.048], [0.855, 5.134, 9.312], [3.625, 4.202, 6.126], [1.872, 6.428, 7.525], [10.034, 5.564, 14.714], [7.443, 8.943, 9.126], [3.906, 9.69, 10.242], [5.815, 4.607, 9.817], [10.454, 9.792, 12.533], [3.558, 1.579, 7.895], [3.666, 2.724, 5.436], [5.162, 4.416, 13.234], [5.272, 9.469, 9.456], [4.788, 0.09, 12.359], [4.324, 0.111, 5.821], [2.386, 6.914, 6.042], [5.187, 4.408, 6.494], [7.48, 7.823, 7.928], [0.711, 5.889, 13.684], [4.714, 9.126, 6.366], [2.556, 3.998, 7.35], [9.579, 9.01, 14.872], [0.989, 4.78, 10.919], [6.455, 3.634, 12.679], [2.142, 0.35, 11.832], [6.7, 4.818, 6.871], [1.29, 4.928, 7.761], [2.105, 5.09, 14.228], [8.906, 9.432, 9.492], [6.415, 5.789, 22.576], [1.165, 8.543, 20.815], [4.769, 2.133, 18.664], [1.157, 5.815, 20.624], [1.334, 3.725, 17.154], [3.099, 8.999, 16.634], [0.937, 7.569, 17.227], [4.669, 8.545, 20.803], [4.668, 0.57, 20.618], [6.416, 0.539, 22.571], [10.079, 4.232, 19.012], [2.913, 5.79, 22.57], [9.918, 9.663, 21.113], [8.163, 1.826, 22.208], [2.97, 4.895, 19.075], [8.164, 7.074, 22.205], [1.001, 2.337, 18.609], [2.868, 2.163, 19.184], [2.485, 2.235, 15.11], [4.665, 1.827, 22.202], [4.664, 3.293, 20.813], [4.752, 9.111, 18.029], [4.353, 3.496, 17.176], [9.915, 8.227, 22.64], [8.194, 8.517, 17.442], [8.173, 0.24, 18.346], [6.413, 8.23, 22.627], [4.694, 5.379, 18.132], [4.665, 7.08, 22.197], [7.888, 0.419, 16.386], [6.413, 2.98, 22.637], [6.464, 9.682, 19.009], [1.161, 3.29, 20.812], [9.912, 5.786, 22.576], [8.171, 8.54, 20.815], [2.95, 0.481, 15.797], [9.91, 4.409, 21.105], [9.912, 2.978, 22.633], [6.283, 4.352, 18.967], [8.171, 3.353, 16.3], [7.651, 7.152, 18.708], [2.912, 4.411, 21.105], [1.418, 0.661, 17.401], [2.918, 8.229, 22.626], [2.357, 7.507, 15.512], [9.918, 0.537, 22.584], [2.785, 3.979, 15.806], [4.428, 0.551, 17.523], [2.912, 2.979, 22.632], [2.918, 9.662, 21.102], [8.171, 0.564, 20.627], [4.666, 5.814, 20.62], [8.252, 5.674, 17.632], [1.163, 1.826, 22.204], [2.919, 0.538, 22.569], [1.266, 7.404, 13.898], [5.672, 7.183, 18.537], [9.932, 9.672, 19.006], [8.188, 3.522, 18.244], [6.415, 4.411, 21.107], [8.161, 3.286, 20.813], [1.162, 7.076, 22.204], [9.484, 1.835, 18.425], [5.615, 5.763, 16.258], [8.162, 5.814, 20.624], [1.219, 9.31, 18.146], [5.65, 8.528, 16.246], [2.966, 9.155, 19.077], [1.16, 0.568, 20.624], [4.67, 0.586, 14.852], [6.422, 9.662, 21.102], [7.743, 9.084, 15.471], [10.012, 1.076, 14.387], [3.882, 1.798, 10.557], [1.176, 5.636, 18.277], [6.866, 1.889, 18.555], [8.089, 5.285, 15.271], [8.183, 1.892, 14.713], [4.18, 7.184, 14.463], [3.93, 5.744, 12.288], [7.006, 10.288, 13.981], [1.586, 9.856, 14.778]]}, "structure_after_r2SCAN": {"cell_angstrom": [10.5, 10.5, 28.0], "elements": "O O Si O O O O Si O O O Si O O O Si O Si Si O O O O O O O Si O Si Si O O O Si O O Si O Si O Si O O O O Si O O Si O Si O O O O Si O O Si O O Si Si O O Si Si O Si Si O O O O Hf O O O O O O O O O Hf Hf O Hf Hf O O Hf O Hf O O O Hf O Hf Hf O O O O O O Hf Hf O O O Hf Hf O O Hf O Hf O O Hf O O O Hf O O O O Hf Hf O Hf O O O Hf O O O O Hf Hf O O Lu O Lu Lu O Lu O O", "tags": "1000100110000110010010110010011010101111100110011111001110000100111100112212111222122212111221121121212122212211121212112222122111122211211121211111111111", "positions_angstrom": [[6.296, 8.352, 10.141], [10.329, 9.98, 5.585], [3.38, 1.358, 6.288], [6.757, 5.049, 8.482], [0.865, 9.406, 10.034], [6.169, 8.656, 5.785], [4.841, 9.188, 7.967], [5.607, 0.982, 13.43], [6.938, 7.82, 14.489], [3.032, 5.545, 5.36], [8.821, 7.913, 5.661], [7.364, 7.682, 6.328], [7.902, 3.769, 6.513], [0.352, 6.031, 11.914], [1.694, 2.712, 9.256], [0.332, 0.782, 6.403], [10.494, 8.426, 7.693], [3.384, 2.616, 9.135], [10.331, 9.633, 8.782], [9.469, 2.91, 8.509], [10.438, 3.617, 10.981], [4.723, 3.605, 9.109], [4.888, 5.965, 10.349], [6.615, 10.4, 9.045], [10.488, 4.592, 6.805], [1.016, 7.548, 5.394], [0.102, 2.595, 9.716], [3.54, 8.05, 6.022], [9.413, 3.357, 6.948], [5.426, 7.783, 15.143], [2.465, 4.727, 11.245], [0.295, 0.471, 8.007], [10.4, 1.187, 10.492], [10.304, 8.426, 6.063], [6.137, 2.506, 13.166], [1.853, 0.997, 5.968], [-0.072, 10.483, 14.053], [2.828, 6.61, 16.512], [3.648, 0.448, 11.223], [7.664, 4.414, 13.431], [0.702, 10.486, 11.233], [9.912, 2.078, 6.081], [6.963, 6.157, 6.025], [6.518, 4.067, 11.004], [0.776, 5.194, 9.271], [3.625, 4.202, 6.126], [1.872, 6.428, 7.525], [10.005, 6.005, 14.51], [7.456, 8.948, 9.121], [3.914, 9.714, 10.221], [5.709, 4.742, 9.725], [10.328, 10.039, 12.498], [3.558, 1.579, 7.895], [3.666, 2.724, 5.436], [5.065, 4.94, 13.149], [5.29, 9.478, 9.444], [4.954, 0.285, 12.155], [4.324, 0.111, 5.821], [2.386, 6.914, 6.042], [5.187, 4.408, 6.494], [7.48, 7.823, 7.928], [0.673, 6.332, 13.475], [4.714, 9.126, 6.366], [2.556, 3.998, 7.35], [9.492, 9.461, 14.906], [0.925, 4.902, 10.87], [6.308, 4.069, 12.604], [2.18, 0.297, 11.861], [6.7, 4.818, 6.871], [1.29, 4.928, 7.761], [2.094, 5.588, 13.978], [8.915, 9.431, 9.508], [6.294, 6.637, 22.348], [1.044, 9.391, 20.587], [4.626, 2.675, 18.442], [1.036, 6.663, 20.396], [1.282, 4.357, 16.926], [3.003, 9.604, 16.479], [0.824, 8.243, 17.041], [4.548, 9.393, 20.576], [4.546, 1.418, 20.391], [6.294, 1.387, 22.343], [9.926, 5.036, 18.787], [2.792, 6.638, 22.342], [9.797, 10.511, 20.885], [8.042, 2.674, 21.98], [2.829, 5.677, 18.86], [8.043, 7.923, 21.978], [0.903, 2.98, 18.356], [2.75, 2.908, 18.987], [2.516, 2.855, 14.913], [4.544, 2.676, 21.974], [4.543, 4.141, 20.585], [4.63, 9.787, 17.811], [4.317, 4.204, 17.072], [9.794, 9.076, 22.412], [7.954, 9.169, 17.459], [8.035, 0.985, 18.195], [6.292, 9.078, 22.4], [4.54, 6.107, 17.907], [4.544, 7.928, 21.969], [7.777, 1.053, 16.246], [6.292, 3.828, 22.409], [6.206, 10.648, 18.784], [1.04, 4.138, 20.585], [9.791, 6.634, 22.348], [8.05, 9.388, 20.587], [2.827, 1.061, 15.562], [9.789, 5.258, 20.878], [9.79, 3.826, 22.405], [6.372, 5.462, 18.741], [8.074, 3.966, 16.048], [7.449, 7.552, 18.451], [2.79, 5.259, 20.878], [1.303, 1.338, 17.17], [2.797, 9.077, 22.399], [2.241, 8.171, 15.259], [9.797, 1.385, 22.357], [2.779, 4.599, 15.612], [4.256, 1.253, 17.177], [2.791, 3.827, 22.405], [2.797, 10.51, 20.874], [8.049, 1.412, 20.4], [4.545, 6.663, 20.392], [8.266, 6.361, 17.189], [1.042, 2.674, 21.977], [2.798, 1.386, 22.342], [1.16, 7.872, 13.639], [5.467, 7.952, 18.303], [9.832, 10.481, 18.772], [8.103, 4.26, 17.967], [6.294, 5.259, 20.879], [8.04, 4.134, 20.585], [1.041, 7.925, 21.976], [9.352, 2.589, 18.212], [5.469, 6.448, 16.061], [8.041, 6.662, 20.396], [1.096, 9.989, 17.93], [5.551, 9.191, 16.021], [2.848, 10.012, 18.865], [1.039, 1.416, 20.396], [4.468, 0.91, 14.535], [6.3, 10.51, 20.874], [7.644, 9.648, 15.447], [9.937, 1.499, 14.237], [3.75, 1.862, 10.523], [1.029, 6.305, 17.986], [6.717, 2.767, 18.369], [8.014, 5.876, 14.971], [8.122, 2.42, 14.519], [4.061, 7.852, 14.257], [3.752, 6.094, 12.058], [7.012, 10.83, 13.895], [1.455, 10.28, 14.685]]}, "run_times": ["melt and quench of 2 cells with the learned potential PET-MAD, 64 runs (154 atoms): 1,735 to 4,875 s each on 4 vCPUs (AMD EPYC, Intel Xeon).", "r²SCAN relaxation, 128 runs (154 atoms): 93 to 988 s each on 16 vCPUs (AMD EPYC, Intel Xeon).", "HSE06 single point, 4 runs (154 atoms): 385 to 633 s each on 16 vCPUs (AMD EPYC, Intel Xeon)."]}